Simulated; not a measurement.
{"formula": "Lu5Ge3", "space_group": "P6_3/mcm", "property": "relaxed structure and ground state", "method": {"name": "HSEsol", "program": "dft", "in_general": "The crystal is relaxed with density functional theory in a plane-wave PAW code, using HSEsol, a hybrid of PBEsol with a quarter of exact exchange at short range, with spin. DFT starts from a learned potential's guess (PET-MAD or PET-OMat) where that lies near the starting structure, and from the starting structure too where the guess goes far. A few collinear magnetic orders are tried wherever a moment survives, and the relaxation keeps the starting symmetry unless such an order lowers it. All this is at 0 K, for perfectly ordered crystals, without zero-point energy, spin–orbit coupling, a Hubbard U or long-range dispersion forces. Here r²SCAN relaxes each crystal first and searches its magnetic orders. HSEsol then relaxes it again on a coarser k-mesh, and its energy is corrected to the usual mesh by the change that r²SCAN shows between the two. In HSE06, where we tested it, that leaves an error of about 2 meV per atom in an insulator, and up to 20 in a metal. Where both functionals give a crystal no moments and a gap of over 0.15 eV, and r²SCAN shows that the coarser mesh displaces its structure, that is corrected in the same way.", "caveats": ["HSEsol keeps HSE06's screening length, which HSE06's authors chose partly by its agreement with 13 solids' measured band gaps."]}, "notes": ["HSEsol began from r²SCAN's result, and ran on a coarser k-mesh. Its energy is corrected to the usual mesh by the change that r²SCAN shows between the two, which in a metal leaves it uncertain by 5 to 20 meV per atom."], "values": {"volume_Å3_per_atom": 22.52, "density_g_per_cm3": 10.07, "formation_energy_eV_per_atom": -0.901, "band_gap_eV": 0.0, "magnetic_order": "none"}, "structure": {"cell": {"a": 8.22, "c": 6.159}, "sites": [["Lu", "4d", "1/3", "2/3", 0], ["Lu", "6g", 0.241, 0, 0.25], ["Ge", "6g", 0.6062, 0, 0.25]], "relaxed_in": "HSEsol", "starting_structure": "a calculated one from the Materials Project", "before_relaxation": {"space_group": "P6_3/mcm", "cell": {"a": 8.233, "c": 6.204}, "sites": [["Lu", "4d", "1/3", "2/3", 0], ["Lu", "6g", 0.2412, 0, 0.25], ["Ge", "6g", 0.6064, 0, 0.25]]}}, "notes_on_the_results": {"notes": ["Relaxed Lu₅Ge₃: space group P6_3/mcm, 16 atoms in the primitive cell, 22.52 Å³ per atom, 10.07 g/cm³", "Neighbours: Lu1 has 6 Ge at 2.96 Å and 8 Lu (2 at 3.08 and 6 at 3.54 Å). Lu2 has 5 Ge (2 at 2.83, 1 at 3.00 and 2 at 3.33 Å) and 10 Lu (2 at 3.43, 4 at 3.54 and 4 at 3.66 Å). Ge has 9 Lu at 2.83 to 3.33 Å. The shortest Ge–Ge distance is 3.54 Å.", "Formation energy: −0.901 eV per atom, from hcp Lu (space group P6_3/mmc, ferromagnetic in the lowest state that our search found in HSEsol, unlike the real metal) and Ge (space group Fd-3m).", "Magnetism: no moments. No lower state with moments came from a search in r²SCAN.", "r²SCAN had relaxed the crystal to 22.76 Å³ per atom.", "Band gap (HSEsol): none, so it is a metal."]}, "run_times": {"this_calculation": ["r²SCAN single point, 13 runs: from 9 s (16 atoms, 36 k-points) to 1.8 min (32 atoms, 75 k-points, spin-polarised, light settings) on 4 vCPUs, summing to 11 min.", "r²SCAN relaxation (16 atoms, 150 k-points, 4 steps): 32 s on 4 vCPUs (Intel Xeon 6975P-C).", "HSEsol relaxation (16 atoms, 36 k-points, 4 steps): 2.8 min on 32 vCPUs (AMD EPYC).", "Together these used 2.3 vCPU-hours."]}}